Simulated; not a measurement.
{"material": "Pm-3m CoAl(110) on Im-3m Nb(110)", "family": "joints between two conductors", "design": {"substrate": "Nb", "film": "CoAl", "fit": 1}, "method": "One abrupt interface between two stoichiometric slabs in vacuum, at 0 K, with the film strained to the substrate. Indices are on the axes of each space group's standard setting. Each crystal was relaxed beforehand in r²SCAN+rVV10 in VASP. The learned potential PET-MAD ranked its faces and endings, and with D3 chose the arrangement, and but for magnetic metals and some other magnets set the film's thinning and inner displacements and each slab's far face, which DFT holds as they are. r²SCAN+rVV10 in our DFT code (PAW, 480 eV, dipole correction) relaxed up to 6 Å on each side of the interface, and the same atoms of each slab alone, for up to three pairs of endings. The values are those of the pair with the highest work of separation less the cost of its two cuts, which is the potential's less what the bare slabs gain in DFT.", "check_against_measurements": {"summary": "The works were compared with published values for 30 pairs. The 6 pairs of solid elements, whose values rest on estimated surface energies, were 0.27 J/m² off (root mean square), but the 24 of a metal on a carbide, nitride or boride, mostly measured as liquid drops and then raised by 28% (the median by which the solid metals' calculated surface energies exceed their liquids' measured surface tensions), were 1.3 J/m² too high on average, and their differences hardly beat predicting none (1.15 against 1.26 J/m²). The work functions of 41 faces, nearly all of elements, were 0.31 eV off, and 0.11 eV too low on average. Works between other compounds, and the distance, are unchecked. About a fifth of the library was added after this comparison: most of its magnets, ordered alloys and semimetals, every crystal of over 24 atoms, and those with Pr, Nd or a noble gas.", "properties": {"work of separation": {"bar": "missed, with an error in a change of 1.18 J/m², against a bar of 0.45 and 1.44 for predicting no change", "least_change_taken_as_resolved": "1.45 J/m²"}, "contact potential": {"bar": "missed, with an error in a change of 0.41 eV, against a bar of 0.30 and 0.82 for predicting no change", "least_change_taken_as_resolved": "0.45 eV"}}}, "warnings": ["Nothing tests how far the two crystals would react in time, or whether this interface could be grown. Other faces, endings or oxygen contents can give very different values."], "substrate": {"formula": "Nb", "space_group": "Im-3m", "lattice_lengths_A": [3.294, 3.294, 3.294], "face": "(110)", "cells_in_the_ending": 1, "outer_planes_before_relaxing": "Nb, Nb at 2.3 Å", "bare_work_function_eV": 4.7}, "film": {"formula": "CoAl", "space_group": "Pm-3m", "lattice_lengths_A": [2.817, 2.817, 2.817], "face": "(110)", "cells_in_the_ending": 1, "outer_planes_before_relaxing": "CoAl, CoAl at 2.0 Å", "on_the_relaxed_bare_face": "each element's outermost atom lies at a depth of 0.0 Å for Al and 0.2 Å for Co", "note": "The lattice lengths are the unstrained crystal's, and the bare levels the strained film's.", "bare_work_function_eV": 4.99}, "fit": "4 cells of CoAl(110) on 6 of Nb(110), with [001] along [1-1-1], in 46.0 Å² and 78 atoms; the film is strained by +1.3% and +1.3% in the plane and −0.3% along its normal", "values": {"work_of_separation_J_per_m2": 4.59, "shortest_distance_across_A": 2.65, "contact_potential_eV": 0.28}, "standard_errors": {}, "definitions": {"work_of_separation_J_per_m2": "The energy to part the interface into two relaxed slabs, with the film still strained.", "shortest_distance_across_A": "The shortest distance between an atom of the substrate and one of the film.", "contact_potential_eV": "The film's work function less the substrate's, on the bare faces that join."}, "search": ["the learned potential PET-MAD, with D3's dispersion, relaxed 32 placings, and has a work of separation of 4.64 J/m² for this one", "CoAl ends, before relaxing and in one cell of its face, in CoAl, CoAl at 2.0 Å"], "other_endings": [], "bonding": "shortest distance across 2.65 Å (Co–Nb, the film's atom first); contacts within 1.17 times their covalent radii and 0.7 Å of both atoms' shortest: Co–Nb 17.4 per nm² at 2.65–2.67 Å, Al–Nb 26.1 per nm² at 2.75–3.03 Å", "structure": {"cell_A": [[-5.706, 0.0, 0.0], [0.0, -8.069, 0.0], [0.0, 0.0, 34.56]], "symbols": "Nb Nb Nb Nb Nb Nb Nb Nb Nb Nb Nb Nb Nb Nb Nb Nb Nb Nb Nb Nb Nb Nb Nb Nb Nb Nb Nb Nb Nb Nb Co Al Co Al Co Al Co Al Co Al Co Al Co Al Co Al Co Al Co Al Co Al Co Al Co Al Co Al Co Al Co Al Co Al Co Al Co Al Co Al Co Al Co Al Co Al Co Al", "substrate_atoms": 30, "positions_from_the_learned_potential_A": [[-3.81, -5.38, 6.54], [-2.86, -4.04, 8.76], [-3.8, -5.38, 11.11], [-2.83, -4.02, 13.44], [-3.56, -5.33, 15.75], [-4.76, -2.69, 6.54], [-3.81, -1.35, 8.76], [-4.75, -2.69, 11.11], [-3.82, -1.35, 13.44], [-4.74, -2.69, 15.85], [-0.95, -5.38, 6.54], [-0.0, -4.04, 8.76], [-0.95, -5.38, 11.11], [-5.68, -4.02, 13.44], [-0.71, -5.32, 15.75], [-1.9, -2.69, 6.54], [-0.95, -1.35, 8.76], [-1.9, -2.69, 11.11], [-0.97, -1.35, 13.44], [-1.89, -2.69, 15.85], [-2.86, -0.0, 6.54], [-1.9, -6.73, 8.76], [-2.85, -0.0, 11.11], [-1.9, -6.72, 13.45], [-3.08, -0.06, 15.75], [-0.0, -0.0, 6.54], [-4.76, -6.73, 8.76], [0.0, 0.0, 11.11], [-4.75, -6.72, 13.45], [-0.23, -0.05, 15.75], [-3.32, -4.69, 27.88], [-4.74, -6.71, 28.02], [-3.32, -6.72, 25.95], [-4.74, -4.7, 26.0], [-3.32, -4.7, 24.0], [-4.74, -6.71, 24.01], [-3.32, -6.71, 22.02], [-4.75, -4.7, 22.04], [-3.33, -4.69, 20.09], [-4.74, -6.71, 20.01], [-3.32, -6.72, 17.99], [-4.79, -4.68, 18.11], [-3.32, -0.66, 27.88], [-4.74, -2.68, 28.02], [-3.32, -2.68, 25.95], [-4.74, -0.66, 26.0], [-3.32, -0.66, 24.0], [-4.74, -2.68, 24.01], [-3.32, -2.68, 22.04], [-4.74, -0.66, 22.04], [-3.31, -0.67, 20.09], [-4.74, -2.68, 20.07], [-3.32, -2.68, 18.08], [-4.69, -0.68, 18.11], [-0.46, -4.69, 27.88], [-1.89, -6.71, 28.02], [-0.46, -6.72, 25.95], [-1.89, -4.7, 26.0], [-0.46, -4.7, 24.0], [-1.89, -6.71, 24.01], [-0.46, -6.71, 22.02], [-1.89, -4.7, 22.04], [-0.47, -4.69, 20.09], [-1.89, -6.71, 20.01], [-0.46, -6.72, 17.99], [-1.94, -4.68, 18.11], [-0.46, -0.66, 27.88], [-1.89, -2.68, 28.02], [-0.46, -2.68, 25.95], [-1.89, -0.66, 26.0], [-0.46, -0.66, 24.0], [-1.89, -2.68, 24.01], [-0.46, -2.68, 22.04], [-1.89, -0.66, 22.04], [-0.45, -0.67, 20.09], [-1.89, -2.68, 20.07], [-0.46, -2.68, 18.08], [-1.84, -0.68, 18.11]], "relaxed_positions_A": [[-3.81, -5.38, 6.54], [-2.86, -4.04, 8.76], [-3.8, -5.38, 11.11], [-2.83, -4.02, 13.37], [-3.53, -5.31, 15.7], [-4.76, -2.69, 6.54], [-3.81, -1.35, 8.76], [-4.75, -2.69, 11.11], [-3.82, -1.36, 13.37], [-4.75, -2.69, 15.78], [-0.95, -5.38, 6.54], [-0.0, -4.04, 8.76], [-0.95, -5.38, 11.11], [-5.68, -4.02, 13.37], [-0.68, -5.31, 15.7], [-1.9, -2.69, 6.54], [-0.95, -1.35, 8.76], [-1.9, -2.69, 11.11], [-0.97, -1.36, 13.37], [-1.9, -2.69, 15.78], [-2.86, -0.0, 6.54], [-1.9, -6.73, 8.76], [-2.85, 0.0, 11.11], [-1.9, -6.72, 13.38], [-3.12, -0.06, 15.7], [-0.0, -0.0, 6.54], [-4.76, -6.73, 8.76], [0.0, 0.0, 11.11], [-4.75, -6.72, 13.38], [-0.26, -0.06, 15.7], [-3.32, -4.7, 27.85], [-4.75, -6.71, 27.99], [-3.32, -6.72, 25.92], [-4.75, -4.7, 25.97], [-3.32, -4.7, 23.98], [-4.75, -6.72, 23.98], [-3.32, -6.72, 21.98], [-4.75, -4.7, 22.01], [-3.33, -4.69, 20.03], [-4.75, -6.72, 19.97], [-3.32, -6.72, 17.96], [-4.8, -4.68, 18.05], [-3.32, -0.66, 27.85], [-4.75, -2.68, 27.99], [-3.32, -2.68, 25.92], [-4.75, -0.67, 25.97], [-3.32, -0.66, 23.98], [-4.75, -2.68, 23.98], [-3.32, -2.68, 22.0], [-4.74, -0.66, 22.01], [-3.31, -0.67, 20.03], [-4.75, -2.68, 20.02], [-3.32, -2.68, 18.02], [-4.7, -0.68, 18.05], [-0.47, -4.7, 27.85], [-1.89, -6.71, 27.99], [-0.47, -6.72, 25.92], [-1.89, -4.7, 25.97], [-0.47, -4.7, 23.98], [-1.89, -6.72, 23.98], [-0.47, -6.72, 21.98], [-1.9, -4.7, 22.01], [-0.48, -4.69, 20.03], [-1.89, -6.72, 19.97], [-0.47, -6.72, 17.96], [-1.94, -4.68, 18.05], [-0.47, -0.66, 27.85], [-1.89, -2.68, 27.99], [-0.47, -2.68, 25.92], [-1.89, -0.67, 25.97], [-0.47, -0.66, 23.98], [-1.89, -2.68, 23.98], [-0.47, -2.68, 22.0], [-1.89, -0.66, 22.01], [-0.46, -0.67, 20.03], [-1.89, -2.68, 20.02], [-0.47, -2.68, 18.02], [-1.85, -0.68, 18.05]], "largest_force_eV_per_A": 0.01}, "run_times": ["structure search with the learned potential PET-MAD and D3 (78 atoms): 87 s on 16 vCPUs (AMD EPYC).", "r²SCAN+rVV10 relaxation of a slab in our DFT code, 3 runs (30 to 78 atoms): 32 to 173 s each on 16 vCPUs (AMD EPYC, Intel Xeon).", "r²SCAN+rVV10 single point of a slab in our DFT code, 3 runs (30 to 78 atoms): 12 to 146 s each on 16 vCPUs (AMD EPYC, Intel Xeon)."]}